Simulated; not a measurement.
{"formula": "K2CaCl4", "space_group": "Pbam", "property": "band gap", "method": {"name": "HSE06, without phonons or spin–orbit coupling, but for the values that name the coupling", "program": "dft"}, "values": {"band_gap_eV": 6.58, "gap_type": "direct", "valence_top_at": "Γ", "conduction_bottom_at": "Γ", "least_direct_gap_eV": 6.58, "band_gap_with_spin_orbit_eV": 6.56}, "structure": {"cell": {"a": 7.654, "b": 12.457, "c": 4.239}, "sites": [["K", "4g", 0.0794, 0.3196, 0], ["Ca", "2b", 0, 0, 0.5], ["Cl", "4g", 0.2232, 0.0499, 0], ["Cl", "4h", 0.1333, 0.8009, 0.5]], "relaxed_in": "r²SCAN+rVV10", "starting_structure": "a calculated one, made by putting other elements into a structure from the Materials Project or the Crystallography Open Database and relaxing it with the learned potential PET-OMat"}, "ground_state": {"method": "r²SCAN+rVV10", "program": "dft", "energy_above_hull_meV_per_atom": 1, "band_gap_eV": 5.75, "magnetic_order": "none"}, "notes_on_the_results": {"notes": ["The gap with spin–orbit coupling is HSE06's, less the 0.02 eV that the coupling takes from the gap in r²SCAN on this structure."], "on_the_method": {"known_error": "In our tests on 19 halides to which it gave over 6 eV, HSE06 was 2 eV narrower than the measured gap on average."}}, "run_times": {"this_property": ["HSE06 single point with band energies (14 atoms, 20 k-points, bands at 6 k-points): 14 s on 16 vCPUs (AMD EPYC).", "r²SCAN single point, 2 runs (14 atoms): 13 s (30 k-points) and 23 s (135 k-points) on 4 vCPUs (Intel Xeon).", "r²SCAN single point with band energies (14 atoms, 30 k-points, bands at 66 k-points): 17 s on 16 vCPUs (Intel Xeon).", "r²SCAN single point with band energies (14 atoms, 30 k-points, bands at 4 k-points): 8 s on 4 vCPUs (AMD EPYC).", "r²SCAN+SOC single point with band energies (14 atoms, 30 k-points, with a search for the band edges over many further k-points): 11 s on 16 vCPUs (AMD EPYC).", "Together these used 14 vCPU-minutes.", "Of these, the runs added for a study of the band edges with spin–orbit coupling (methods run: r²SCAN, r²SCAN+SOC) used 10 vCPU-minutes.", "A calculation may also rest on runs that weren't added for it."]}}